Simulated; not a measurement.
{"formula": "C13H14N4O3S", "space_group": "P-1", "property": "orbital make-up of the electronic states", "method": {"name": "r²SCAN+rVV10, with Löwdin's projections of the states", "program": "our DFT code", "known_error": "In our tests on 61 crystals, our DFT code and VASP agreed within 0.05 eV on a centre and 1 point on a share nine times in ten, but another choice of orbitals often changes a share by 10 to 60% of itself, and typically moves a centre by 0.1 eV, or by 0.3 for an early metal's d and 0.7 for a metal's p."}, "notes": ["Our DFT code projects the states on free atoms' orbitals, made orthogonal by Löwdin's method, and our own script averages over energy, so counts and shares are approximate.", "A shell's centre is the mean energy of the middle 80% of its filled states, over all its element's atoms, and its marks are the means around their 10% and 90% points. Its count includes its share of the bonds, so a formally empty shell has one too.", "Energies are from the valence-band top, and states are counted down to −12 eV. A shell may have gaps between its marks, so its centre is a mean and needn't be a level. Weight in a distant band can pull a mark far out, and the centre too.", "The shares of the highest filled and the lowest empty state are means over any states that are degenerate with them. Those within 0.3 eV can differ, since a flatter band nearby can outweigh that state.", "The rest of the states lies in shells that aren't named, such as most elements' outer s, or in no orbital, as between the atoms.", "The remaining notes are on the crystal's structure and ground state.", "In a crystal of molecules, the gap in r²SCAN+rVV10 was typically 35 to 45% narrower than by G₀W₀ in our tests."], "caution": "Some of these results are doubtful; see the notes after them.", "values": {"filled_shells": {"C 2p": {"electrons_per_atom": 2.7, "centre_eV": -4.81, "lower_mark_eV": -9.2, "upper_mark_eV": -1.2}, "H 1s": {"electrons_per_atom": 0.6, "centre_eV": -5.6, "lower_mark_eV": -9.8, "upper_mark_eV": -3.1}, "O 2p": {"electrons_per_atom": 4.8, "centre_eV": -2.96, "lower_mark_eV": -6.5, "upper_mark_eV": -0.5}, "N 2p": {"electrons_per_atom": 3.9, "centre_eV": -4.57, "lower_mark_eV": -10.1, "upper_mark_eV": -0.4}, "S 3p": {"electrons_per_atom": 1.7, "centre_eV": -7.09, "lower_mark_eV": -10.7, "upper_mark_eV": -3.7}}, "shares_within_0.3_eV_of_the_valence_band_top_percent": {"N 2p": 51, "C 2p": 29, "O 2p": 17, "H 1s": 1, "the rest": 1}, "shares_within_0.3_eV_of_the_conduction_band_bottom_percent": {"C 2p": 63, "N 2p": 23, "H 1s": 6, "O 2p": 3, "the rest": 4}, "shares_of_the_highest_filled_state_percent": {"N 2p": 54, "C 2p": 25, "O 2p": 19, "H 1s": 1, "the rest": 1}, "shares_of_the_lowest_empty_state_percent": {"C 2p": 65, "N 2p": 20, "H 1s": 7, "O 2p": 3, "the rest": 5}}, "structure": {"cell": {"a": 6.971, "b": 7.16, "c": 13.842, "alpha": 99.8, "beta": 96.58, "gamma": 97.55}, "sites": [["C", "2i", 0.036, 0.2379, 0.1799], ["C", "2i", 0.0312, 0.1789, 0.3477], ["C", "2i", 0.0533, 0.0073, 0.6936], ["C", "2i", 0.0508, 0.9502, 0.8599], ["C", "2i", 0.0749, 0.3015, 0.2822], ["C", "2i", 0.0952, 0.072, 0.7951], ["C", "2i", 0.1894, 0.277, 0.8201], ["C", "2i", 0.2974, 0.7016, 0.1688], ["C", "2i", 0.3941, 0.9053, 0.1967], ["C", "2i", 0.42, 0.6965, 0.5832], ["C", "2i", 0.4315, 1.0008, 0.2953], ["C", "2i", 0.4743, 0.8124, 0.6843], ["C", "2i", 0.4695, 0.8272, 0.8566], ["H", "2i", 0.0704, 0.3363, 0.1306], ["H", "2i", 0.0632, 0.2277, 0.4271], ["H", "2i", 0.0879, 1.0013, 0.939], ["H", "2i", 0.1371, 0.4493, 0.3128], ["H", "2i", 0.1774, 0.6858, 0.1084], ["H", "2i", 0.2424, 0.6521, 0.2319], ["H", "2i", 0.2823, 0.7305, 0.5491], ["H", "2i", 0.3496, 0.5901, 0.7477], ["H", "2i", 0.3542, 0.5985, 0.9165], ["H", "2i", 0.402, 0.6111, 0.1415], ["H", "2i", 0.3892, 0.9312, 0.3547], ["H", "2i", 0.401, 0.5431, 0.584], ["H", "2i", 0.446, 0.8198, 0.9985], ["H", "2i", 0.5303, 0.7333, 0.5369], ["O", "2i", 0.0568, 0.735, 0.4072], ["O", "2i", 0.241, 0.3631, 0.9067], ["O", "2i", 0.2644, 0.1734, 0.5726], ["N", "2i", 0.2135, 0.3552, 0.7391], ["N", "2i", 0.4267, 0.7301, 0.761], ["N", "2i", 0.425, 0.7382, 0.9287], ["N", "2i", 0.4438, 0.9895, 0.1225], ["S", "2i", 0.1187, 0.2064, 0.6374]], "relaxed_in": "r²SCAN+rVV10", "starting_structure": "a measured one from the Crystallography Open Database"}, "ground_state": {"method": "r²SCAN+rVV10", "program": "our DFT code", "energy_above_hull_meV_per_atom": 196, "magnetic_order": "none"}, "notes_on_the_results": {"notes": ["What a shell has below the lowest energy that is counted, as in the 2s bands of N, O and F, is left out, so its count can be short. That limit may run through a band here, so the marks and centres of N 2p and S 3p may depend on it.", "The remaining notes are on the crystal's structure and ground state.", "Its volume ends 6% smaller than in the measured structure from which it began. The calculation leaves out thermal and zero-point expansion."]}, "run_times": {"this_property": ["Our DFT code, r²SCAN+rVV10 single point with density of states (70 atoms, 48 k-points, 256-point k-mesh for the density of states): 6.1 min on 16 vCPUs (Intel Xeon)."]}}